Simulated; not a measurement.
{"formula": "SrPd6Sn4", "space_group": "P-6m2", "property": "plasma frequency and Fermi velocity", "method": {"name": "r²SCAN", "program": "The DFT code and BoltzTraP2 26.3.1", "known_error": "In our tests on 28 metals, its plasma frequencies missed the measured ones by 13% in the median and were mostly too high, most of all in the magnets Fe and FeSn, at 1.7 and 2.6 times the measured."}, "notes": ["BoltzTraP2 interpolated the bands from 9900 irreducible k-points. The sums over the Fermi surface are at 300 K, without spin–orbit coupling. The plasma frequency is Drude's, unscreened. All electrons are taken to have one mean free path λ, which isn't calculated. Correlations that make electrons heavier are left out."], "structure": {"cell": {"a": 7.644, "c": 4.268}, "sites": [["Sr", "1a", 0, 0, 0], ["Pd", "3j", 0.5375, 0.4625, 0], ["Pd", "3k", 0.2053, 0.7947, 0.5], ["Sn", "1c", "1/3", "2/3", 0], ["Sn", "3k", 0.8054, 0.1946, 0.5]], "relaxed_in": "r²SCAN", "starting_structure": "a calculated one from the Alexandria database"}, "values": {"plasma_frequency_eV": 3.62, "rms_fermi_velocity_1e5_m_per_s": 5.24, "resistivity_times_mean_free_path_1e-16_ohm_m2": 21.0, "lowest_plasma_frequency_eV": 3.15, "highest_plasma_frequency_eV": 4.43, "resistivity_times_mean_free_path_along_best_axis_1e-16_ohm_m2": 15.2, "resistivity_times_mean_free_path_along_worst_axis_1e-16_ohm_m2": 26.0}, "ground_state": {"method": "r²SCAN", "program": "dft", "energy_above_hull_meV_per_atom": 8, "magnetic_order": "none"}, "notes_on_the_results": {"notes": ["The plasma frequency is 3.15 eV in the ab plane and 4.43 along c, with a root mean square of 3.62. On their own k-mesh, these sums have 0.36 states per eV and atom at the Fermi level.", "The resistivity times λ is 26.0 × 10⁻¹⁶ Ω m² in the ab plane and 15.2 along c, with a harmonic mean of 21.0."]}, "run_times": {"this_property": ["r²SCAN single point with band energies (11 atoms, 225 k-points, bands at 42 k-points): 30 s on 4 vCPUs (AMD EPYC).", "r²SCAN single point with band energies, 25 runs (11 atoms, 225 k-points): from 13 s (bands at 96 k-points) to 81 s (bands at 990 k-points) on 16 vCPUs, summing to 19 min.", "BoltzTraP2, band interpolation and Boltzmann transport, 5 runs (11 atoms, 7 bands): from 6 s (42 irreducible k-points) to 25 s (1,342 irreducible k-points) on 4 vCPUs (AMD EPYC), summing to 59 s.", "BoltzTraP2, band interpolation and Boltzmann transport, 2 runs (11 atoms, 7 bands): 3.2 min (3,534 irreducible k-points) and 14 min (9,900 irreducible k-points) on 32 vCPUs.", "Together these used 14 vCPU-hours."]}}